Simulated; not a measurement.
{"material": "amorphous Zr₁O₁.₂₂N₀.₅₂ on 4H-SiC", "family": "amorphous insulators on GaN and silicon carbide", "design": {"channel": "4H-SiC", "host": "Zr", "guest": "Zr", "share": 0.3, "nitrogen": 0.3}, "what": "one cell of amorphous Zr₁O₁.₂₂N₀.₅₂", "formula": "Zr38N20O46", "method": "Quenched from the melt with the learned potential PET-MAD, which also gave the vibrations, and relaxed with its cell in r²SCAN (our DFT code). The gap with vibrations is from one snapshot, so its difference from the gap at rest is noisy. A gap is at Γ. It passes over one filled level for every 20 anions, and up to as many empty ones that are spread over fewer than ten atoms. The optical permittivity is from r²SCAN in VASP.", "check_against_measurements": {"summary": "Barriers for holes were compared with 18 photoemission values from three groups, mostly of simple oxides on GaN. A change of insulator within one group's values was 0.63 eV off, against 1.03 eV for predicting no change, but among the metal oxides alone it was hardly better than predicting no change. Barriers for electrons failed the same check (1.6 eV off, no better than no change), and oxynitrides, the interface's own dipole and the other properties are unchecked.", "properties": {"barrier for holes": {"bar": "missed, with an error in a change of 0.63 eV, where 0.5 was allowed and predicting no change gives 1.03", "least_change_taken_as_resolved": "0.65 eV"}}, "failed": {"barrier for electrons": "an error in a change of 1.63 eV, against a bar of 0.50 and 1.60 for predicting no change"}}, "known_limit": "Against 12 measured cases on GaN and SiC, ten of this method's conduction edges were within about 0.8 eV, as often high as low. MgO's was about 3 eV too low, and that of an oxide of Al and Ti 1.5 eV too high. So a change in the barrier for electrons between insulators was no better than predicting none.", "caveats": ["By our own rule, a cell is partly crystallised if its cations' strongest Bragg peak is over half a perfect crystal's. Glassy ones have 0.15 to 0.4 of it, and some lie between.", "The hybrid's gaps of these glasses can miss those of real films by about 2 eV either way. Silica's is 9.9 eV against a measured 8.9 (Afanas'ev and Stesmans, 2000), and MgO's barriers on GaN are 2.3 eV for holes and 0.1 for electrons, against a measured 1.2 and 2.8 (Supardan and colleagues, 2019)."], "quench_ps": 14.1, "partly_crystallised": false, "density_g_cm3": 5.423, "optical_permittivity_zz": 5.677, "gap_ev": {"r2scan": 2.981, "hse06": 3.75, "dielectric_dependent_pbe0": 3.934, "dielectric_dependent_pbe0_with_vibrations": 3.729}, "cations": {"Zr": {"anions_around": 6.184, "median_bond_angstrom": 2.155}}, "largest_force_left_ev_angstrom": 0.043, "structure_from_learned_potential": {"lattice_angstrom": [[11.145, 0.0, 0.0], [0.0, 11.145, 0.0], [0.0, 0.0, 11.145]], "sites_fractional": [["Zr", 0.2498, 0.8226, 0.6553], ["O", 0.4341, 0.0729, 0.3276], ["O", 0.0955, 0.3922, 0.7239], ["Zr", 0.2007, 0.7707, 0.1739], ["Zr", 0.2445, 0.6062, 0.4616], ["N", 0.9113, 0.3652, 0.8883], ["N", 0.8383, 0.9716, 0.1331], ["Zr", 0.5472, 0.6538, 0.3074], ["N", 0.0898, 0.0537, 0.3536], ["O", 0.9038, 0.7602, 0.4221], ["O", 0.3128, 0.208, 0.5203], ["O", 0.9109, 0.5374, 0.3764], ["O", 0.0423, 0.2112, 0.5939], ["N", 0.5564, 0.9509, 0.5187], ["Zr", 0.4274, 0.578, 0.0197], ["Zr", 0.6791, 0.1502, 0.7423], ["Zr", 0.2366, 0.4325, 0.8376], ["O", 0.327, 0.4451, 0.4744], ["Zr", 0.9561, 0.6278, 0.5446], ["Zr", 0.4633, 0.3569, 0.5787], ["O", 0.8686, 0.4809, 0.153], ["Zr", 0.575, 0.2564, 0.9953], ["Zr", 0.7769, 0.4248, 0.7837], ["O", 0.785, 0.9981, 0.7523], ["N", 0.947, 0.9827, 0.5414], ["O", 0.7852, 0.7052, 0.1822], ["O", 0.5466, 0.9751, 0.1014], ["Zr", 0.9818, 0.369, 0.2768], ["N", 0.2804, 0.9422, 0.5145], ["O", 0.8242, 0.2535, 0.6979], ["O", 0.1916, 0.1054, 0.1144], ["O", 0.3351, 0.2662, 0.2416], ["Zr", 0.0775, 0.7545, 0.9261], ["Zr", 0.5015, 0.3725, 0.2497], ["N", 0.5526, 0.1822, 0.6135], ["Zr", 0.9421, 0.6743, 0.256], ["N", 0.9977, 0.0682, 0.8588], ["N", 0.9174, 0.8204, 0.8817], ["Zr", 0.0331, 0.0222, 0.1796], ["Zr", 0.7692, 0.1345, 0.1962], ["O", 0.0983, 0.5044, 0.5165], ["Zr", 0.0595, 0.8836, 0.4406], ["Zr", 0.2255, 0.2912, 0.0846], ["Zr", 0.7561, 0.7374, 0.829], ["Zr", 0.997, 0.2429, 0.7793], ["O", 0.4091, 0.194, 0.02], ["Zr", 0.7282, 0.453, 0.4507], ["N", 0.568, 0.4292, 0.0565], ["N", 0.7782, 0.5706, 0.9131], ["Zr", 0.2511, 0.1505, 0.3701], ["Zr", 0.1865, 0.0352, 0.8966], ["Zr", 0.6829, 0.8531, 0.1378], ["Zr", 0.7055, 0.8101, 0.5387], ["N", 0.5716, 0.334, 0.4215], ["O", 0.117, 0.8941, 0.0461], ["O", 0.3181, 0.3572, 0.6958], ["O", 0.5579, 0.4937, 0.6392], ["N", 0.6878, 0.8632, 0.9509], ["N", 0.0872, 0.3959, 0.1282], ["O", 0.1061, 0.571, 0.8843], ["O", 0.1516, 0.6548, 0.3071], ["O", 0.8234, 0.5042, 0.6162], ["N", 0.9372, 0.1937, 0.2231], ["O", 0.5381, 0.0511, 0.8185], ["N", 0.1388, 0.8737, 0.7941], ["O", 0.3133, 0.4285, 0.0113], ["O", 0.5714, 0.6783, 0.1196], ["Zr", 0.5903, 0.1284, 0.4334], ["N", 0.1091, 0.7395, 0.554], ["O", 0.8484, 0.3227, 0.4184], ["Zr", 0.4982, 0.8891, 0.9018], ["O", 0.0309, 0.667, 0.092], ["O", 0.6314, 0.3133, 0.8275], ["O", 0.396, 0.7101, 0.3966], ["O", 0.3237, 0.6532, 0.6237], ["O", 0.3804, 0.5453, 0.8385], ["O", 0.5849, 0.8318, 0.3006], ["O", 0.3438, 0.9556, 0.9806], ["O", 0.3109, 0.9006, 0.2342], ["O", 0.5221, 0.6989, 0.8995], ["O", 0.1704, 0.2572, 0.9069], ["O", 0.117, 0.2911, 0.3827], ["Zr", 0.9845, 0.4861, 0.0038], ["Zr", 0.9402, 0.1451, 0.4443], ["O", 0.4214, 0.534, 0.226], ["N", 0.637, 0.7462, 0.6838], ["O", 0.2883, 0.6947, 0.0414], ["N", 0.7561, 0.0929, 0.3767], ["Zr", 0.3911, 0.0489, 0.1323], ["O", 0.6693, 0.6499, 0.452], ["Zr", 0.9645, 0.9217, 0.718], ["Zr", 0.4208, 0.8961, 0.4018], ["Zr", 0.427, 0.0346, 0.6619], ["Zr", 0.709, 0.5479, 0.087], ["N", 0.4163, 0.853, 0.7386], ["O", 0.8648, 0.7609, 0.6554], ["O", 0.2792, 0.081, 0.7546], ["O", 0.6026, 0.2238, 0.185], ["Zr", 0.8319, 0.9928, 0.9422], ["O", 0.6562, 0.4983, 0.2778], ["O", 0.7277, 0.1459, 0.9801], ["Zr", 0.1725, 0.3417, 0.566], ["Zr", 0.4794, 0.6549, 0.722], ["O", 0.0356, 0.8475, 0.2549]]}, "structure_after_r2scan": {"lattice_angstrom": [[10.838, 0.142, -0.195], [0.142, 11.246, 0.048], [-0.195, 0.048, 11.266]], "sites_fractional": [["Zr", 0.2527, 0.8132, 0.6451], ["O", 0.4515, 0.0799, 0.3496], ["O", 0.0834, 0.4028, 0.7064], ["Zr", 0.2251, 0.7808, 0.1949], ["Zr", 0.2657, 0.5875, 0.4294], ["N", 0.9046, 0.364, 0.8779], ["N", 0.8452, 0.968, 0.1364], ["Zr", 0.5436, 0.6546, 0.3027], ["N", 0.0874, 0.0478, 0.3564], ["O", 0.8975, 0.761, 0.4206], ["O", 0.3114, 0.1909, 0.5365], ["O", 0.9108, 0.5393, 0.3684], ["O", 0.0445, 0.2096, 0.5986], ["N", 0.57, 0.9444, 0.5248], ["Zr", 0.4178, 0.587, 0.9942], ["Zr", 0.6779, 0.1485, 0.7651], ["Zr", 0.222, 0.4447, 0.8253], ["O", 0.3344, 0.4197, 0.4764], ["Zr", 0.9668, 0.6228, 0.5385], ["Zr", 0.4718, 0.3498, 0.5943], ["O", 0.8506, 0.4564, 0.1438], ["Zr", 0.5727, 0.2763, 0.9972], ["Zr", 0.7655, 0.428, 0.7712], ["O", 0.781, 0.9944, 0.7599], ["N", 0.9488, 0.9825, 0.5488], ["O", 0.7734, 0.6981, 0.1922], ["O", 0.582, 0.0159, 0.1498], ["Zr", 0.9781, 0.3607, 0.2653], ["N", 0.284, 0.9454, 0.5192], ["O", 0.8122, 0.2519, 0.6964], ["O", 0.1809, 0.1111, 0.0845], ["O", 0.3354, 0.243, 0.2346], ["Zr", 0.0828, 0.747, 0.9364], ["Zr", 0.4986, 0.369, 0.2753], ["N", 0.548, 0.1771, 0.6264], ["Zr", 0.9516, 0.6754, 0.2522], ["N", 0.9995, 0.0677, 0.8616], ["N", 0.9159, 0.8221, 0.8876], ["Zr", 0.0402, 0.0238, 0.1784], ["Zr", 0.7605, 0.1283, 0.2048], ["O", 0.1146, 0.5036, 0.4978], ["Zr", 0.0509, 0.8818, 0.4428], ["Zr", 0.2246, 0.2945, 0.0699], ["Zr", 0.7547, 0.7344, 0.8409], ["Zr", 0.9989, 0.2438, 0.7781], ["O", 0.4108, 0.203, 0.0171], ["Zr", 0.7372, 0.4522, 0.4473], ["N", 0.5498, 0.4493, 0.05], ["N", 0.7785, 0.566, 0.9157], ["Zr", 0.2534, 0.1361, 0.3794], ["Zr", 0.1837, 0.0169, 0.9058], ["Zr", 0.6859, 0.8586, 0.1471], ["Zr", 0.7141, 0.8033, 0.5345], ["N", 0.5823, 0.329, 0.435], ["O", 0.1248, 0.8891, 0.0515], ["O", 0.3198, 0.3608, 0.6991], ["O", 0.5706, 0.4862, 0.6566], ["N", 0.6824, 0.8625, 0.9644], ["N", 0.0878, 0.398, 0.1287], ["O", 0.0883, 0.5708, 0.8825], ["O", 0.1509, 0.6389, 0.2854], ["O", 0.8299, 0.5007, 0.6074], ["N", 0.9366, 0.188, 0.2164], ["O", 0.5286, 0.043, 0.8159], ["N", 0.1415, 0.86, 0.794], ["O", 0.3057, 0.4393, 0.9956], ["O", 0.5466, 0.6813, 0.1223], ["Zr", 0.6044, 0.119, 0.4577], ["N", 0.1202, 0.7309, 0.5358], ["O", 0.8567, 0.3215, 0.4142], ["Zr", 0.4957, 0.8863, 0.8923], ["O", 0.9992, 0.6595, 0.0815], ["O", 0.6206, 0.3212, 0.8282], ["O", 0.3631, 0.7409, 0.3354], ["O", 0.3637, 0.6669, 0.5689], ["O", 0.3467, 0.5817, 0.8179], ["O", 0.5876, 0.831, 0.31], ["O", 0.3683, 0.9546, 0.0028], ["O", 0.2984, 0.9514, 0.246], ["O", 0.5375, 0.6874, 0.8898], ["O", 0.1576, 0.2806, 0.8979], ["O", 0.1177, 0.278, 0.386], ["Zr", 0.9691, 0.4828, 0.9983], ["Zr", 0.9479, 0.1479, 0.4481], ["O", 0.4053, 0.528, 0.2916], ["N", 0.649, 0.7417, 0.6845], ["O", 0.2764, 0.6974, 0.0496], ["N", 0.7661, 0.0915, 0.3811], ["Zr", 0.4057, 0.0679, 0.1432], ["O", 0.6592, 0.6457, 0.4545], ["Zr", 0.9608, 0.9178, 0.7223], ["Zr", 0.4294, 0.9025, 0.4043], ["Zr", 0.4078, 0.044, 0.6618], ["Zr", 0.6998, 0.5529, 0.0856], ["N", 0.4159, 0.8463, 0.734], ["O", 0.8809, 0.754, 0.6544], ["O", 0.2739, 0.0809, 0.7719], ["O", 0.6145, 0.2518, 0.1806], ["Zr", 0.8364, 0.9877, 0.9482], ["O", 0.6468, 0.4946, 0.2777], ["O", 0.7182, 0.1434, 0.9632], ["Zr", 0.1744, 0.3397, 0.5627], ["Zr", 0.4913, 0.6533, 0.7088], ["O", 0.0486, 0.8415, 0.2557]]}, "run_times": ["r²SCAN and HSE06 on the channel's crystal in our DFT code (8 atoms): 8 s on 16 vCPUs (Intel Xeon).", "melt, quench and vibrations of the glass with PET-MAD, 6 runs (104 atoms): 971 to 1,063 s each on 4 vCPUs (Intel Xeon).", "r²SCAN relaxation of the glass in our DFT code, 6 runs (104 atoms): 170 to 737 s each on 16 vCPUs (AMD EPYC, Intel Xeon).", "levels of the glass in our DFT code, once with HSE06 and twice with dielectric-dependent PBE0, 6 runs (104 atoms): 196 to 288 s each on 16 vCPUs (AMD EPYC).", "melt and quench of the insulator on the channel with PET-MAD, 10 runs (277 atoms): 1,264 to 1,665 s each on 16 vCPUs (AMD EPYC).", "r²SCAN relaxation of the stack in our DFT code, 10 runs (373 atoms): 171 to 679 s each on 16 vCPUs (AMD EPYC, Intel Xeon)."]}